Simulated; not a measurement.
{"formula": "Mg6RhAg3", "space_group": "P2_1/m", "property": "Bader charges", "method": {"name": "r²SCAN, with Bader's analysis of the density", "program": "our DFT code", "known_error": "In our tests on over 100 crystals, our DFT code's and VASP's mean charges of an element differed by 0.01 e in the median, and by about 0.3 e at most, in perchlorates, where our DFT code's match a calculation with all the electrons."}, "notes": ["Sites are numbered by element in the order of the structure's list, and are given only where an element's atoms differ by 0.05 e or more.", "A Bader charge is not an oxidation state: in a salt it's usually smaller, and in an alloy it also counts how the atoms share the space.", "Our own script averages the atoms' charges, and gives any maximum of the density on a bond between two like atoms of a non-metal or metalloid to those atoms.", "Electrons between the atoms, as in an electride, count as an atom's unless the density has a maximum there."], "values": {"mean_charges_e": {"Mg": 1.49, "Rh": -3.38, "Ag": -1.86}, "charges_of_unlike_sites_e": {"Mg1": 1.52, "Mg2": 1.55, "Mg3": 1.33, "Mg4": 1.5, "Mg5": 1.54, "Mg6": 1.52, "Ag1": -1.51, "Ag2": -2.37, "Ag3": -1.7}, "mean_basin_volumes_Å3": {"Mg": 6.7, "Rh": 40.3, "Ag": 32.8}}, "structure": {"cell": {"a": 8.066, "b": 4.641, "c": 9.936, "beta": 105.99}, "sites": [["Mg", "2e", 0.0386, 0.25, 0.4036], ["Mg", "2e", 0.2749, 0.25, 0.9969], ["Mg", "2e", 0.3554, 0.25, 0.2973], ["Mg", "2e", 0.4334, 0.25, 0.6103], ["Mg", "2e", 0.6421, 0.25, 0.1773], ["Mg", "2e", 0.8525, 0.25, 0.8149], ["Rh", "2e", 0.5537, 0.25, 0.8884], ["Ag", "2e", 0.1463, 0.25, 0.7076], ["Ag", "2e", 0.7433, 0.25, 0.5114], ["Ag", "2e", 0.9513, 0.25, 0.103]], "relaxed_in": "r²SCAN", "starting_structure": "a calculated one from the Alexandria database"}, "ground_state": {"method": "r²SCAN", "program": "our DFT code", "energy_above_hull_meV_per_atom": 26, "magnetic_order": "none"}, "run_times": {"this_property": ["Our DFT code, r²SCAN single point with Bader charges (20 atoms, 240 k-points): 24 s on 16 vCPUs (AMD EPYC)."]}}